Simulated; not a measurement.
{"material": "amorphous SiO₂/largely crystalline HfO₂ with an oxide layer of 75% Li and 25% Pr", "family": "dipole layers between amorphous silica and largely crystalline hafnia", "design": {"dopant": "Pr", "codopant": "Li", "share": 75}, "added_cations_1e14_per_cm2": {"Li": 5.44, "Pr": 1.81}, "method": "Learned potentials made this structure. NEP89 quenched the two films, and PET-MAD relaxed them, and then, with every mass set to 25 u, melted the middle of the stack at 5000 K, held it at 3200 K for 4.5 ps, cooled it to 1400 K in 9 ps and then to 100 K, and relaxed it. r²SCAN in our DFT code at 500 eV (PAW, Γ point, dipole correction) then relaxed it for up to 12 steps, towards 0.12 eV/Å. Atoms tagged 0 stayed where the potentials put them, and those tagged 2 moved as one body. The undoped stacks' and crystalline oxides' values were calculated beforehand in our DFT code, with the same PAW files. A threshold shift is the vacuum step of a blank, which is the same stack with a layer of HfO₂, less this stack's. The learned potential is poor for open 4f shells, so it melted La in place of Pr, and only the DFT relaxation tells the two apart. There Pr is trivalent, with its 4f electrons held in the core, so their levels are left out of the gap.", "check_against_measurements": "This method missed its check: for six elements, differences between mean shifts were 0.32 V off, where 0.25 was allowed and predicting no change gives 0.44. That supports a large change's direction, and not its size. The other quantities are unchecked. No measured shift was compared for Li. No measured shift was compared for Pr.", "limits": "There is no silicon channel, gate metal or fixed charge, and the layer was put at the interface by hand. The potentials have no explicit long-range electrostatics. PET-MAD's energies favour large dipoles more than r²SCAN's do, so it probably exaggerates differences between layers. The slab's free faces can set its gap. The melt's height is fixed by an assumed volume for each oxide, which the added thickness mostly repeats.", "note": "This is one small glass. Its step scatters from glass to glass by 0.6 to 1.2 V, depending on the layer, so only the mean of many is a prediction. A state's shares are as our DFT code divides it among the atoms, and another division would give other shares.", "caution": "Some of these results are doubtful; see the notes after them.", "zero_of_the_shifts": "The blank only adds HfO₂ to HfO₂, which should shift nothing, yet its vacuum step lies 0.26 ± 0.05 V from that of the stack with no layer, for an unknown cause. So the zero of these shifts is unsure by about that much, and those from the blank were mostly more negative than the measured ones.", "threshold_shift_of_all_cells_V": {"mean": -0.906, "standard_error": 0.068, "cells": 128, "mean_from_the_stack_with_no_layer": -0.641}, "r2SCAN": {"vacuum_step_hafnia_less_silica_eV": 0.355, "slab_gap_eV": 3.788, "highest_filled_state_shares": {"Si": 0.0, "O": 0.95, "Hf": 0.04, "Li": 0.0, "Pr": 0.0}, "lowest_empty_state_shares": {"Si": 0.29, "O": 0.65, "Hf": 0.01, "Li": 0.03, "Pr": 0.01}, "threshold_shift_V": -1.596, "largest_force_left_eV_per_angstrom": 0.079, "dopants": {"Li": {"effective_coordination_number": 3.0, "oxygen_bond_angstrom": 1.963, "share_of_its_oxygens_on_Si": 0.44, "share_of_its_oxygens_on_Hf": 0.61}, "Pr": {"effective_coordination_number": 4.11, "oxygen_bond_angstrom": 2.325, "share_of_its_oxygens_on_Si": 0.5, "share_of_its_oxygens_on_Hf": 0.5}}, "Si_O_Si_bridges": 41, "oxygens_on_one_Si": 14, "O_O_bonds": 0}, "structure_from_the_learned_potentials": {"cell_angstrom": [10.5, 10.5, 28.0], "elements": "Si Si O O O O Si Si O Si Si Si O O Si O O O O O Si Si Si O Si Si O O Si Si O Si O O O O O Si Si O O O O O O O O O O O Si O Si O O O Si O O O Si O O O O O O O O Si Si O O O O O Hf Hf Hf O O O Hf O O O O O Hf O Hf O Hf O O O O Hf O O Hf O Hf Hf Hf O O Hf Hf O Hf O O O O O Hf O O O O O Hf Hf Hf O Hf O Hf O O O O O O Hf O O O O O Hf O Hf Li O Li Li O Pr Pr Li O O Li O O Li", "tags": "11101110100010000010101010011111000100001110011001001010010111100110010111211111121212222121212112221222111211222212111221212112221111222222112111111111111111", "positions_angstrom": [[6.641, 9.92, 13.787], [8.204, 1.007, 9.195], [2.0, 5.715, 9.56], [2.651, 1.291, 7.212], [1.692, 5.977, 12.156], [10.442, 9.471, 11.781], [2.762, 5.667, 10.978], [8.625, 1.405, 6.102], [8.52, 5.504, 13.976], [2.862, 2.906, 7.142], [1.826, 6.92, 8.495], [10.411, 3.842, 6.053], [3.372, 4.163, 11.124], [6.499, 3.457, 7.376], [7.624, 4.631, 7.42], [4.256, 3.054, 6.221], [7.015, 5.874, 6.596], [8.949, 10.359, 5.68], [8.903, 7.238, 12.132], [7.37, 8.236, 5.554], [0.206, 0.372, 10.973], [3.783, 0.12, 7.249], [4.064, 3.273, 9.965], [3.461, 9.398, 6.218], [9.234, 8.766, 12.663], [7.291, 8.768, 8.76], [8.755, 1.414, 7.745], [10.494, 1.762, 11.728], [0.263, 2.354, 13.248], [7.267, 3.929, 10.15], [0.917, 1.168, 14.086], [1.729, 5.148, 13.591], [2.096, 7.242, 5.349], [6.136, 8.044, 7.87], [7.091, 1.838, 5.616], [1.211, 0.713, 17.153], [9.135, 4.276, 6.965], [0.604, 6.722, 5.836], [6.324, 7.329, 6.406], [3.176, 3.6, 8.601], [5.929, 0.861, 13.7], [1.705, 0.312, 10.358], [7.794, 2.345, 10.04], [7.843, 4.937, 8.983], [9.776, 2.42, 5.47], [6.993, 8.149, 10.221], [1.389, 8.231, 9.292], [1.421, 3.504, 6.635], [3.222, 7.095, 7.672], [1.226, 3.638, 13.209], [3.409, 7.758, 6.194], [8.639, 8.682, 7.801], [7.899, 5.972, 12.474], [4.869, 7.239, 5.685], [3.842, 9.622, 11.278], [10.0, 7.893, 5.571], [8.78, 8.806, 6.153], [3.858, 6.866, 11.04], [7.026, 10.352, 9.008], [3.966, 1.669, 10.264], [8.339, 3.912, 14.542], [7.888, 4.618, 11.501], [0.703, 5.828, 14.617], [5.224, 0.85, 7.025], [3.758, 9.966, 8.71], [9.251, 2.836, 13.687], [5.641, 3.754, 10.041], [0.204, 5.249, 5.216], [0.657, 6.54, 7.454], [3.341, 0.146, 10.147], [5.748, 2.313, 6.504], [9.544, 0.267, 9.812], [1.051, 2.438, 19.137], [3.807, 2.301, 18.662], [7.93, 2.471, 22.779], [8.945, 5.822, 18.584], [5.432, 7.979, 11.543], [5.036, 4.112, 18.605], [4.924, 7.854, 18.614], [3.227, 5.15, 14.113], [6.23, 3.915, 17.026], [2.68, 5.975, 22.773], [9.993, 7.583, 18.626], [10.372, 2.474, 22.722], [6.832, 3.56, 14.145], [7.932, 5.969, 22.774], [2.674, 9.474, 22.776], [10.326, 7.726, 20.765], [9.077, 7.723, 22.352], [9.054, 2.568, 18.716], [6.49, 9.47, 21.251], [8.987, 9.402, 18.661], [9.078, 0.72, 22.354], [6.126, 7.936, 17.118], [7.603, 4.217, 20.962], [3.564, 4.418, 17.303], [0.989, 9.391, 19.06], [3.824, 0.722, 22.352], [5.076, 0.721, 20.767], [7.605, 0.718, 20.966], [2.264, 2.619, 17.352], [5.076, 7.72, 20.765], [3.824, 7.724, 22.349], [3.826, 4.223, 22.353], [10.226, 0.673, 18.576], [8.936, 0.751, 16.9], [3.825, 9.796, 18.305], [1.24, 5.976, 21.246], [7.493, 9.433, 17.16], [9.877, 8.618, 14.139], [6.49, 5.97, 21.251], [7.604, 7.722, 20.964], [5.076, 4.221, 20.769], [10.327, 0.722, 20.766], [2.703, 9.402, 15.448], [10.373, 5.975, 22.719], [9.958, 7.133, 15.374], [7.327, 9.548, 15.172], [0.66, 7.708, 16.878], [2.354, 7.726, 20.958], [2.355, 0.725, 20.96], [6.277, 9.519, 19.138], [6.489, 2.468, 21.252], [7.661, 2.402, 17.33], [1.238, 9.475, 21.246], [6.362, 2.482, 19.133], [5.1, 0.753, 18.698], [10.368, 9.475, 22.721], [1.241, 2.474, 21.248], [2.679, 2.474, 22.777], [6.388, 6.483, 12.474], [8.695, 3.736, 16.094], [5.824, 5.978, 19.048], [0.954, 5.998, 19.146], [5.115, 9.47, 22.719], [9.077, 4.219, 22.349], [5.121, 2.47, 22.725], [5.123, 5.974, 22.725], [7.925, 9.471, 22.784], [2.355, 4.224, 20.962], [0.933, 4.078, 17.089], [10.253, 4.299, 18.666], [10.327, 4.22, 20.763], [2.215, 9.095, 17.319], [7.139, 2.088, 13.086], [5.464, 8.899, 13.285], [7.316, 6.311, 17.621], [10.352, 9.038, 8.872], [3.348, 2.108, 15.67], [3.334, 0.386, 14.113], [4.726, 3.908, 15.139], [2.172, 8.346, 10.989], [8.652, 7.623, 16.804], [6.339, 0.792, 17.117], [2.176, 5.804, 17.506], [3.204, 7.389, 17.795], [7.909, 9.723, 12.659], [10.453, 0.653, 15.61]]}, "structure_after_r2SCAN": {"cell_angstrom": [10.5, 10.5, 28.0], "elements": "Si Si O O O O Si Si O Si Si Si O O Si O O O O O Si Si Si O Si Si O O Si Si O Si O O O O O Si Si O O O O O O O O O O O Si O Si O O O Si O O O Si O O O O O O O O Si Si O O O O O Hf Hf Hf O O O Hf O O O O O Hf O Hf O Hf O O O O Hf O O Hf O Hf Hf Hf O O Hf Hf O Hf O O O O O Hf O O O O O Hf Hf Hf O Hf O Hf O O O O O O Hf O O O O O Hf O Hf Li O Li Li O Pr Pr Li O O Li O O Li", "tags": "11101110100010000010101010011111000100001110011001001010010111100110010111211111121212222121212112221222111211222212111221212112221111222222112111111111111111", "positions_angstrom": [[6.773, 9.686, 13.826], [8.235, 0.968, 9.193], [2.002, 5.728, 9.576], [2.651, 1.291, 7.212], [1.733, 5.846, 12.207], [10.486, 9.301, 11.678], [2.772, 5.631, 10.995], [8.625, 1.405, 6.102], [8.602, 5.31, 13.968], [2.862, 2.906, 7.142], [1.826, 6.92, 8.495], [10.411, 3.842, 6.053], [3.422, 4.146, 11.098], [6.499, 3.457, 7.376], [7.624, 4.631, 7.42], [4.256, 3.054, 6.221], [7.015, 5.874, 6.596], [8.949, 10.359, 5.68], [9.012, 7.063, 12.121], [7.37, 8.236, 5.554], [0.223, 0.247, 10.938], [3.783, 0.12, 7.249], [4.096, 3.254, 9.945], [3.461, 9.398, 6.218], [9.355, 8.584, 12.657], [7.291, 8.768, 8.76], [8.755, 1.414, 7.745], [10.445, 1.594, 11.726], [0.35, 2.148, 13.228], [7.302, 3.879, 10.136], [1.072, 0.942, 13.987], [1.817, 4.901, 13.576], [2.096, 7.242, 5.349], [6.136, 8.044, 7.87], [7.091, 1.838, 5.616], [1.421, 0.327, 17.096], [9.135, 4.276, 6.965], [0.604, 6.722, 5.836], [6.324, 7.329, 6.406], [3.176, 3.6, 8.601], [6.084, 0.639, 13.79], [1.728, 0.275, 10.338], [7.832, 2.307, 10.016], [7.843, 4.937, 8.983], [9.776, 2.42, 5.47], [7.053, 8.117, 10.208], [1.395, 8.23, 9.284], [1.421, 3.504, 6.635], [3.222, 7.095, 7.672], [1.302, 3.43, 13.079], [3.409, 7.758, 6.194], [8.639, 8.682, 7.801], [7.996, 5.817, 12.487], [4.869, 7.239, 5.685], [3.87, 9.627, 11.304], [10.0, 7.893, 5.571], [8.78, 8.806, 6.153], [3.861, 6.844, 11.054], [7.026, 10.352, 9.008], [3.992, 1.653, 10.234], [8.427, 3.712, 14.554], [7.962, 4.503, 11.484], [0.765, 5.488, 14.634], [5.224, 0.85, 7.025], [3.758, 9.966, 8.71], [9.358, 2.629, 13.728], [5.675, 3.715, 10.007], [0.204, 5.249, 5.216], [0.657, 6.54, 7.454], [3.362, 0.133, 10.157], [5.748, 2.313, 6.504], [9.554, 0.168, 9.773], [1.261, 2.041, 19.09], [4.014, 1.876, 18.577], [8.138, 2.061, 22.738], [9.158, 5.445, 18.556], [5.508, 7.851, 11.55], [5.215, 3.701, 18.582], [5.13, 7.438, 18.567], [3.316, 4.882, 14.078], [6.367, 3.488, 16.995], [2.888, 5.566, 22.732], [10.215, 7.191, 18.598], [10.58, 2.064, 22.681], [6.926, 3.373, 14.113], [8.14, 5.56, 22.734], [2.881, 9.065, 22.736], [10.533, 7.317, 20.725], [9.284, 7.313, 22.311], [9.253, 2.184, 18.673], [6.697, 9.061, 21.211], [9.204, 9.01, 18.608], [9.285, 0.31, 22.313], [6.327, 7.517, 17.065], [7.811, 3.808, 20.922], [3.725, 4.046, 17.308], [1.211, 9.006, 19.015], [4.032, 0.312, 22.311], [5.284, 0.311, 20.727], [7.813, 0.309, 20.925], [2.447, 2.224, 17.305], [5.284, 7.31, 20.724], [4.032, 7.314, 22.308], [4.034, 3.813, 22.313], [10.442, 0.281, 18.525], [9.153, 0.38, 16.85], [4.049, 9.386, 18.269], [1.448, 5.566, 21.205], [7.675, 9.034, 17.16], [10.079, 8.443, 14.092], [6.698, 5.56, 21.21], [7.812, 7.312, 20.923], [5.284, 3.812, 20.728], [10.535, 0.312, 20.726], [2.888, 9.055, 15.391], [10.58, 5.565, 22.678], [10.14, 6.92, 15.322], [7.463, 9.169, 15.151], [0.857, 7.392, 16.828], [2.562, 7.317, 20.917], [2.563, 0.316, 20.92], [6.502, 9.103, 19.084], [6.697, 2.058, 21.211], [7.853, 2.016, 17.304], [1.445, 9.066, 21.206], [6.572, 2.077, 19.092], [5.309, 0.346, 18.67], [10.576, 9.066, 22.681], [1.448, 2.065, 21.208], [2.886, 2.065, 22.737], [6.494, 6.378, 12.421], [8.778, 3.485, 16.099], [6.028, 5.565, 18.995], [1.171, 5.598, 19.086], [5.322, 9.061, 22.679], [9.285, 3.81, 22.309], [5.328, 2.061, 22.685], [5.33, 5.565, 22.684], [8.133, 9.062, 22.744], [2.562, 3.814, 20.922], [1.096, 3.652, 17.027], [10.451, 3.909, 18.626], [10.534, 3.811, 20.723], [2.445, 8.718, 17.267], [7.285, 1.856, 13.146], [5.52, 8.756, 13.277], [7.52, 5.859, 17.561], [10.242, 8.83, 9.012], [3.523, 1.802, 15.577], [3.509, 0.092, 14.042], [4.83, 3.648, 15.175], [2.231, 8.341, 10.978], [8.842, 7.231, 16.752], [6.554, 0.389, 17.095], [2.37, 5.422, 17.484], [3.423, 6.993, 17.71], [8.015, 9.524, 12.672], [10.685, 0.266, 15.544]]}, "notes_on_the_results": {"known_limit": "Where our DFT code holds a lanthanide's 4f shell in the core, it uses pslibrary's PAW files with an added f projector. That projector was set by agreement with VASP, so a repeat in VASP isn't wholly independent. "}, "run_times": ["melt and quench of 2 cells with the learned potential PET-MAD, 64 runs (158 atoms): 2,025 to 6,160 s each on 4 vCPUs (AMD EPYC, Intel Xeon).", "r²SCAN relaxation in our DFT code, 128 runs (158 atoms): 114 to 981 s each on 16 vCPUs (AMD EPYC, Intel Xeon).", "HSE06 single point in our DFT code, 4 runs (158 atoms): 711 to 928 s each on 16 vCPUs (Intel Xeon)."]}